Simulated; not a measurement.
{"formula": "Ca2B6O11", "space_group": "P2_1/c", "property": "point defect", "of": {"defect": "interstitial O"}, "method": {"name": "r²SCAN supercell at one k-point, searched from several starting structures in PBEsol, corrected for its size, and set against HSE06's band edges", "program": "VASP 6.6.1, with our DFT code for the band edges and the permittivity, and pydefect 0.10.1 for the correction"}, "notes": ["Charges from 0 to −2 were calculated, in a supercell of 76 atoms whose images lie 8.6 Å apart. There, at one mean-value k-point, away from Γ, VASP relaxed nine defect structures with PBEsol, and then, with r²SCAN, the best at each charge that the defect held. A relaxation stops, often at its first step in the second functional, once it is predicted to gain under 4 meV more in the first or 8 meV in the second, and that gain is counted. One that runs out of steps may have up to 50 meV left. The size correction (after Kumagai and Oba) uses a static permittivity of 6.6 to 7.3 by axis.", "The remaining notes are on the crystal's structure and ground state.", "The gap in r²SCAN is typically 20 to 30% too narrow, by our tests."], "caution": "Some of these results are doubtful; see the notes after them.", "structure": {"cell": {"a": 8.568, "b": 10.724, "c": 8.631, "beta": 111.31}, "sites": [["Ca", "4e", 0.0251, 0.0085, 0.2814], ["Ca", "4e", 0.4157, 0.1615, 0.6406], ["B", "4e", 0.0092, 0.2495, 0.9881], ["B", "4e", 0.196, 0.237, 0.3073], ["B", "4e", 0.24, 0.6157, 0.6212], ["B", "4e", 0.2852, 0.6554, 0.1006], ["B", "4e", 0.287, 0.0635, 0.9599], ["B", "4e", 0.4163, 0.08, 0.267], ["O", "4e", 0.0709, 0.1988, 0.1543], ["O", "4e", 0.0803, 0.6527, 0.6261], ["O", "4e", 0.1142, 0.6351, 0.0287], ["O", "4e", 0.1437, 0.195, 0.4448], ["O", "4e", 0.2199, 0.5506, 0.463], ["O", "4e", 0.2239, 0.1241, 0.8075], ["O", "4e", 0.326, 0.5352, 0.7647], ["O", "4e", 0.3458, 0.7264, 0.6376], ["O", "4e", 0.362, 0.1803, 0.3462], ["O", "4e", 0.3983, 0.5582, 0.1378], ["O", "4e", 0.3997, 0.1189, 0.0959]], "relaxed_in": "r²SCAN", "starting_structure": "a calculated one from the Materials Project"}, "values": {"host_band_gap_eV": 7.52, "stable_charges": [0, -1, -2], "further_charges_may_be_stable": true, "transition_levels": [{"charges": "0/-1", "above_valence_band_eV": 2.48, "below_conduction_band_eV": 5.04}, {"charges": "-1/-2", "above_valence_band_eV": 3.59, "below_conduction_band_eV": 3.93}], "formation_energy_with_fermi_level_at_valence_band_top_eV": {"0": 2.67, "-1": 5.15, "-2": 8.74}, "formation_energy_with_fermi_level_in_mid_gap_eV": 1.22, "growth_for_these_energies": {"favours_the_defect": "most", "chemical_potentials_from_elements_at_0_K_eV": {"O": -1.1}, "in_equilibrium_with": ["O₂ gas at 1000 K and 1 bar"]}, "opposite_growth": {"chemical_potentials_from_elements_at_0_K_eV": {"O": -4.29}, "in_equilibrium_with": ["solid CaB₂O₄ from the Materials Project", "solid B₆O from the Materials Project"], "adds_to_formation_energy_eV": 3.19}, "unpaired_electrons": {"0": 0, "-1": 1, "-2": 0}, "capture_of_a_carrier": {"charge_before": -1, "captures": "electron", "zero_phonon_line_eV": 3.93, "relaxation_energy_eV": 1.96, "mean_phonon_energy_meV": 90, "huang_rhys_factor": null, "classical_barrier_to_nonradiative_capture_eV": 0.49, "emission_peak_if_radiative_eV": 1.97, "emission_width_at_300_K_eV": 1.02}}, "ground_state": {"method": "r²SCAN", "program": "our DFT code", "energy_above_hull_meV_per_atom": 0, "magnetic_order": "none"}, "notes_on_the_results": {"notes": ["Aligned by the mean electrostatic potential, HSE06's valence-band top lies 0.86 eV below r²SCAN's, and its conduction-band bottom 0.35 eV above r²SCAN's, whose gap is 6.31 eV with the supercell's settings. Unless it is said below, a deep level stays put while those edges move, so its depth changes by that edge's shift.", "At a charge of −2, it has 1 B at 1.37 Å. At a charge of −1, with one unpaired electron and 74% of the atoms' spin on one O, it has 1 B at 1.45 Å. At a charge of 0, it has 1 B at 1.41 Å and 1 O at 1.47 Å, and one O atom has moved 0.8 Å away from it.", "From its element at 0 K, whatever else that would form, it costs 1.10 eV less.", "At a charge of −1 the defect can capture an electron from the conduction-band bottom, which frees 3.93 eV. The atoms then move, by 5.2 amu^½ Å in mass-weighted distance, and give 1.96 eV to phonons, so the emission peaks at 1.97 eV. Of that relaxation, 0.63 eV is the correction for the cell's size, mostly for the ions' polarisation beyond it. The motion and its forces are only those within the cell. By the forces that set off that motion, the phonons' mean energy is 90 meV, and so the Huang–Rhys factor is 22. That makes the band 0.99 eV wide at half its height in the cold, and 1.02 eV at 300 K. The two states' parabolas cross 0.49 eV up, which is the classical barrier to capture without light. Any error in HSE06's gap passes into these energies. Stiff modes rule the phonons' mean energy, and far softer ones the atoms' motion, so that Huang–Rhys factor can't be trusted. The electron is taken from its band's edge, though by this method it first traps itself in this crystal, by 1.54 eV, which would lower the zero-phonon line by as much. In our tests in GaN, this method's emission peaks were 0.15 to 0.9 eV too low.", "No run was made at a positive charge, since the search stops where PBEsol shows no level of the defect's own for more holes, so such a state isn't ruled out.", "O₂ is taken as no richer than at 1000 K and 1 bar, and all else is at 0 K. With the Fermi level less than 3.15 eV below the conduction-band bottom its energy is below zero, so it would form until it had pushed the Fermi level back.", "Each charge's spin was chosen at a k-point that splits degenerate levels, and in PBEsol unless another came close there, so a higher one may be the true one. Only its likeliest places were calculated, so a lower one may have been missed. Only the nearest neighbours are listed, so longer bonds may be left out. HSE06 often makes so wide a gap too narrow, by a few tenths of an eV or, in the widest, by over 2 eV, so levels may lie further from one edge or both than is given, and one just inside the true gap may be missed. The edges' error also passes into the formation energies of charged states, and of those with a shallow or localised carrier."], "on_the_method": {"known_error": "This sort of defect wasn't checked systematically, but donors' levels deeper than 0.1 eV were 0.4 eV from measured ones on average, and anion vacancies' 0.6 eV; formation energies were 0.5 eV off for Schottky and Frenkel pairs, nearly all in halides, and a like calculation of neutral oxygen vacancies was 0.8 eV off."}}, "run_times": {"this_property": ["Our DFT code, r²SCAN single point (76 atoms, 16 k-points): 23 s on 16 vCPUs (Intel Xeon).", "Our DFT code, HSE06 single point (76 atoms, 8 k-points): 2.4 min on 32 vCPUs (Intel Xeon).", "Our DFT code, r²SCAN single point with band energies (76 atoms, 36 k-points, bands at 4 k-points): 23 s on 16 vCPUs (Intel Xeon).", "Our DFT code, r²SCAN DFPT Γ-point phonons, permittivity and Born charges with their ground state (76 atoms, 16 k-points, further k-points of its own for the field's response): 12 min on 16 vCPUs (Intel Xeon).", "pydefect, finite-size charge corrections, 8 runs: 2 to 4 s each on 4 vCPUs (AMD EPYC), summing to 20 s.", "Its runs, timed or not, include those on the perfect crystal, and any on an element, but not those behind its hull of competing phases."]}}